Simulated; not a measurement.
{"formula": "Ba4AgIn2", "space_group": "I4/mmm", "property": "plasma frequency and Fermi velocity", "method": {"name": "r²SCAN", "program": "The DFT code and BoltzTraP2 26.3.1", "known_error": "In our tests on 28 metals, its plasma frequencies missed the measured ones by 13% in the median and were mostly too high, most of all in the magnets Fe and FeSn, at 1.7 and 2.6 times the measured."}, "notes": ["BoltzTraP2 interpolated the bands from 428 irreducible k-points. The sums over the Fermi surface are at 300 K, without spin–orbit coupling, averaged over magnetic domains. The plasma frequency is Drude's, unscreened. All electrons are taken to have one mean free path λ, which isn't calculated. Correlations that make electrons heavier are left out.", "These are the figures of the magnetic order that is given, and can change much with that order."], "structure": {"cell": {"a": 8.534, "c": 8.141}, "sites": [["Ba", "8f", 0.25, 0.25, 0.25], ["Ag", "2a", 0, 0, 0], ["In", "4c", 0, 0.5, 0]], "relaxed_in": "r²SCAN", "starting_structure": "a calculated one from the Alexandria database"}, "values": {"plasma_frequency_eV": 2.54, "rms_fermi_velocity_1e5_m_per_s": 3.76, "resistivity_times_mean_free_path_1e-16_ohm_m2": 31.1, "lowest_plasma_frequency_eV": 2.44, "highest_plasma_frequency_eV": 2.58, "resistivity_times_mean_free_path_along_best_axis_1e-16_ohm_m2": 30.2, "resistivity_times_mean_free_path_along_worst_axis_1e-16_ohm_m2": 33.1}, "ground_state": {"method": "r²SCAN", "program": "dft", "energy_above_hull_meV_per_atom": null, "magnetic_order": "antiferromagnetic", "kind_of_order_is_decided_in_this_method": false}, "notes_on_the_results": {"notes": ["The plasma frequency is 2.58 eV in the ab plane and 2.44 along c, with a root mean square of 2.54. On their own k-mesh, these sums have 0.74 states per eV and atom at the Fermi level.", "The resistivity times λ is 30.2 × 10⁻¹⁶ Ω m² in the ab plane and 33.1 along c, with a harmonic mean of 31.1.", "The remaining notes are on the crystal's structure and ground state.", "The magnetic order is undecided, since the lowest states are too close to rank with confidence. The spin density's absolute value adds up to 0.54 μB per formula unit, and the moments within atomic spheres, without their signs, to 0.08. Before it's relaxed, this state lies 1.7 meV per atom below the one without spin, and 1.6 on a finer k-mesh. Another pattern of the spins is too close in energy to rank, so the pattern is in doubt, and with it the bands near the Fermi level. DFT often gives a metal weak moments that the real one lacks, so this one's may not be real.", "The lowest ferromagnetic state lies 0.3 meV per atom above this one, with the full k-points and before either is relaxed.", "The energy above the hull has no value, since the competing phases weren't searched for spins that no one atom holds, which could lower them too. The crystal's state without spin lies at least 67 meV per atom above the hull, by our list of measured and predicted phases in the same method, and perhaps much more."]}, "run_times": {"this_property": ["r²SCAN single point with band energies, 2 runs (14 atoms, 180 k-points, spin-polarised): 3.8 min (bands at 78 k-points) and 4.7 min (bands at 32 k-points) on 4 vCPUs (Intel Xeon).", "r²SCAN single point with band energies, 5 runs (14 atoms, 180 k-points, spin-polarised): from 2.2 min (bands at 177 k-points) to 7.3 min (bands at 428 k-points) on 16 vCPUs (Intel Xeon), summing to 18 min.", "BoltzTraP2, band interpolation and Boltzmann transport, 4 runs (14 atoms, 22 bands): from 4 s (32 irreducible k-points) to 7 s (428 irreducible k-points) on 4 vCPUs (Intel Xeon), summing to 22 s.", "Together these used 5.3 vCPU-hours."]}}